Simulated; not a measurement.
{"formula": "Ti6Co7Ga16", "space_group": "I4/mmm", "property": "electric field gradients and quadrupole couplings", "method": {"name": "r²SCAN", "program": "dft", "known_error": "In our tests on 74 crystals, none a known magnet or with a U, 83 quadrupole couplings lay typically 10% from the measured ones, but small ones can be far off, and in four salts with nearly degenerate d orbitals Fe's Mössbauer splittings were mostly 1.6 to 3 times too large."}, "notes": ["The gradients are for atoms at rest. Vzz is the tensor's principal value of largest size. A coupling is the size of eQVzz/h, for the isotope's tabulated quadrupole moment Q (Stone, IAEA, INDC(NDS)-0833, 2021). A site's number counts its element's sites in the structure's order.", "The gradients are those of the magnetic state, whose order, uneven filling of the orbitals or slight distortion can give a site a gradient or an asymmetry that the structure's symmetry forbids. Where it makes a site's atoms differ, the largest is given. An NQR line leaves out the hyperfine field of that order, which would split it.", "The remaining notes are on the crystal's structure and ground state.", "r²SCAN puts the magnetic metals Cr, Fe and Co too low in energy beside many of their compounds, so one that has been made can seem unstable, most of all where that element is among its competing phases."], "caution": "The crystal's structure or ground state is in some doubt; see the notes after the results.", "structure": {"cell": {"a": 8.311, "c": 11.599}, "sites": [["Ti", "4e", 0, 0, 0.3121], ["Ti", "8h", 0.2968, 0.2968, 0], ["Co", "2a", 0, 0, 0], ["Co", "4c", 0, 0.5, 0], ["Co", "8f", 0.25, 0.25, 0.25], ["Ga", "16n", 0, 0.2431, 0.1216], ["Ga", "16n", 0, 0.3089, 0.3465]], "relaxed_in": "r²SCAN", "starting_structure": "a calculated one from the Materials Project"}, "values": {"sites": {"Ti1": {"Vzz_1e21_V_per_m2": 4.83, "asymmetry": 0.0, "isotope": "49Ti", "quadrupole_coupling_size_MHz": 28.8, "highest_NQR_line_MHz": 6.18}, "Ti2": {"Vzz_1e21_V_per_m2": 3.34, "asymmetry": 0.14, "isotope": "49Ti", "quadrupole_coupling_size_MHz": 19.9, "highest_NQR_line_MHz": 4.27}, "Co1": {"Vzz_1e21_V_per_m2": -0.34, "asymmetry": 0.0, "isotope": "59Co", "quadrupole_coupling_size_MHz": 3.49, "highest_NQR_line_MHz": 0.749}, "Co2": {"Vzz_1e21_V_per_m2": -1.98, "asymmetry": 0.18, "isotope": "59Co", "quadrupole_coupling_size_MHz": 20.1, "highest_NQR_line_MHz": 4.29}, "Co3": {"Vzz_1e21_V_per_m2": 2.34, "asymmetry": 0.5, "isotope": "59Co", "quadrupole_coupling_size_MHz": 23.7, "highest_NQR_line_MHz": 4.96}, "Ga1": {"Vzz_1e21_V_per_m2": 1.43, "asymmetry": 0.61, "Vzz_axis": "towards a neighbouring Co", "isotope": "69Ga", "quadrupole_coupling_size_MHz": 5.91, "highest_NQR_line_MHz": 3.13}, "Ga2": {"Vzz_1e21_V_per_m2": 6.68, "asymmetry": 0.08, "Vzz_axis": "at 87° to its shortest bond (to Co)", "isotope": "69Ga", "quadrupole_coupling_size_MHz": 27.6, "highest_NQR_line_MHz": 13.8}}}, "ground_state": {"method": "r²SCAN", "program": "dft", "energy_above_hull_meV_per_atom": 67, "magnetic_order": "ferrimagnetic"}, "notes_on_the_results": {"notes": ["By Löwdin's projections, Ga1's p orbital along the axis of Vzz holds 0.74 electrons, and the two across it 0.81 each on average; Ga2's p orbital along the axis of Vzz holds 0.75 electrons, and the two across it 0.85 each on average. These counts move charge from anions to cations, so they compare only between sites with like neighbours, and to about 0.03 electron. In our tests an imbalance of under 0.2 electron followed the gradient poorly.", "At Ti1, Ti2, Co1, Co2 and Co3, a coarser mesh of k-points may change the gradient by up to a quarter, or by 0.04 × 10²¹ V/m² where it is small.", "The remaining notes are on the crystal's structure and ground state.", "The crystal's relaxation began in space group Fm-3m with 29 atoms in the primitive cell, and didn't keep that symmetry.", "DFT often gives a metal weak moments that the real one lacks, so this one's may not be real."]}, "run_times": {"this_property": ["r²SCAN single point with electric field gradients, 2 runs (29 atoms, spin-polarised): 86 s (5×5×5 k-mesh) and 2.8 min (7×7×7 k-mesh) on 16 vCPUs (AMD EPYC).", "r²SCAN single point (29 atoms, 6×6×6 k-mesh, spin-polarised): 2.1 min on 16 vCPUs (AMD EPYC).", "Together these used 1.7 vCPU-hours."]}}